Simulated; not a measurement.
{"material": "amorphous SiO₂/largely crystalline HfO₂ with an oxide layer of 50% Ge and 50% V, at 3.6×10¹⁴ cations/cm²", "family": "thinner and thicker dipole layers between amorphous silica and largely crystalline hafnia", "design": {"dopant": "V", "codopant": "Ge", "share": 50, "cations": 4}, "added_cations_1e14_per_cm2": {"Ge": 1.81, "V": 1.81}, "method": "Learned potentials made this structure. NEP89 quenched the two films, and PET-MAD relaxed them, and then, with every mass set to 25 u, melted the middle of the stack at 5000 K, held it at 3200 K for 4.5 ps, cooled it to 1400 K in 9 ps and then to 100 K, and relaxed it. r²SCAN at 500 eV (PAW, Γ point, dipole correction) then relaxed it for up to 12 steps, towards 0.12 eV/Å. Atoms tagged 0 stayed where the potentials put them, and those tagged 2 moved as one body. The undoped stacks' and crystalline oxides' values were calculated beforehand in the DFT code, with the same PAW files. A threshold shift is the vacuum step of a blank, which is the same stack with a layer of HfO₂, less this stack's. The blank's layer has as many cations as this one. What HSE06 adds to the blank is taken from a blank with eight. No cell was tested for whether bonds still join the silica to the hafnia.", "check_against_measurements": "At this dose the method failed its check. With La, Al and Y, mean shifts from the blank were 0.165 V off, where predicting no shift gives 0.166, though the three came out in the measured order. From the stack with no layer, which wasn't the check's zero, they were 0.05 V off. The measured values were interpolated or scaled from other doses, and the other elements and quantities are unchecked at this one. No measured shift was compared for Ge. No measured shift was compared for V.", "limits": "There is no silicon channel, gate metal or fixed charge, and the layer was put at the interface by hand. The potentials have no explicit long-range electrostatics. PET-MAD's energies favour large dipoles more than r²SCAN's do, so it probably exaggerates differences between layers. The slab's free faces can set its gap. The melt's height is fixed by an assumed volume for each oxide, which the added thickness mostly repeats.", "note": "This is one small glass. Its step scatters from glass to glass by 0.6 to 1.2 V, depending on the layer, so only the mean of many is a prediction. A state's shares are as the DFT code divides it among the atoms, and another division would give other shares.", "zero_of_the_shifts": "The blank only adds HfO₂ to HfO₂, which should shift nothing, yet its vacuum step lies 0.21 ± 0.05 V from that of the stack with no layer, for an unknown cause. So the zero of these shifts is unsure by about that much, and those from the blank were mostly more negative than the measured ones. This layer's mean shift is negative from the blank and positive from the stack with no layer, so the calculation doesn't show which way it moves a threshold.", "threshold_shift_of_all_cells_V": {"mean": -0.14, "standard_error": 0.072, "cells": 121, "mean_from_the_stack_with_no_layer": 0.063}, "r2SCAN": {"vacuum_step_hafnia_less_silica_eV": -2.135, "slab_gap_eV": 2.501, "highest_filled_state_shares": {"O": 0.93, "Si": 0.02, "Hf": 0.04, "V": 0.0, "Ge": 0.0}, "lowest_empty_state_shares": {"O": 0.29, "Si": 0.0, "Hf": 0.02, "V": 0.67, "Ge": 0.01}, "threshold_shift_V": 0.603, "largest_force_left_eV_per_angstrom": 0.052, "dopants": {"Ge": {"effective_coordination_number": 4.31, "oxygen_bond_angstrom": 1.792, "share_of_its_oxygens_on_Si": 0.22, "share_of_its_oxygens_on_Hf": 0.78}, "V": {"effective_coordination_number": 3.95, "oxygen_bond_angstrom": 1.709, "share_of_its_oxygens_on_Si": 0.25, "share_of_its_oxygens_on_Hf": 0.75}}, "Si_O_Si_bridges": 43, "oxygens_on_one_Si": 10, "O_O_bonds": 0}, "structure_from_the_learned_potentials": {"cell_angstrom": [10.5, 10.5, 28.0], "elements": "O O O O O O Si O Si Si Si O O O O O Si Si Si O O O O O O Si Si Si O O O Si O O O O Si O O O O Si O O O O Si Si O O Si Si O O Si O O O O O Si Si Si Si O O O Si O O O Si O O Hf O O Hf Hf Hf O O O Hf O O O O Hf O O O Hf O O Hf O O O O Hf O Hf O O Hf O O O O O O Hf Hf Hf O Hf Hf O O O Hf Hf O Hf O O O Hf O Hf O O O O O O O O Hf Hf O O Hf O O O V Ge O O O V O Ge O O", "tags": "0100011001001011101011011001110111101000011011110111000011000001101010102222111211211221221221212221112212222111221111111222111212112121212222111111111111111", "positions_angstrom": [[2.609, 7.785, 8.239], [9.286, 4.137, 9.605], [5.663, 5.964, 8.456], [4.306, 8.141, 6.291], [8.296, 1.01, 6.128], [8.497, 6.943, 13.546], [9.422, 0.065, 12.233], [8.242, 5.737, 7.451], [5.286, 4.387, 8.39], [0.213, 2.302, 13.472], [10.488, 8.053, 6.405], [6.395, 3.799, 7.381], [3.385, 3.219, 11.469], [2.153, 3.563, 5.671], [5.378, 3.808, 9.876], [1.344, 9.893, 9.247], [2.095, 4.166, 11.574], [8.825, 5.439, 5.965], [1.321, 8.266, 9.075], [3.838, 4.085, 7.728], [4.353, 1.417, 9.704], [2.391, 5.642, 12.133], [0.274, 1.742, 5.961], [8.023, 0.849, 12.23], [4.702, 8.791, 14.849], [6.728, 1.001, 6.458], [0.624, 3.317, 6.205], [4.102, 7.483, 14.079], [7.918, 6.538, 9.732], [9.254, 9.434, 13.366], [6.477, 1.127, 8.086], [5.501, 0.4, 9.152], [1.216, 3.497, 12.813], [6.363, 10.42, 10.43], [4.179, 0.841, 14.776], [6.797, 8.0, 7.475], [0.255, 3.509, 9.324], [1.538, 8.068, 5.887], [9.853, 0.628, 8.155], [2.889, 5.972, 6.216], [6.051, 10.086, 6.034], [1.911, 7.202, 12.085], [0.464, 1.977, 9.905], [4.785, 4.361, 5.311], [3.394, 6.467, 15.158], [1.399, 4.302, 10.144], [4.69, 2.638, 10.743], [0.125, 0.427, 9.536], [9.567, 6.902, 5.667], [9.751, 10.183, 10.691], [5.408, 10.238, 14.539], [8.677, 5.337, 10.581], [9.976, 4.324, 5.635], [4.895, 9.647, 8.355], [7.15, 6.618, 8.268], [6.222, 2.207, 5.474], [0.753, 7.54, 13.143], [1.484, 7.654, 10.58], [7.487, 4.775, 5.202], [0.604, 3.731, 7.759], [3.409, 4.463, 6.194], [5.507, 8.925, 7.037], [6.265, 3.812, 5.76], [6.47, 0.623, 11.893], [3.212, 7.918, 12.784], [0.049, 7.833, 8.057], [8.727, 5.287, 17.236], [2.859, 7.511, 6.655], [9.956, 5.698, 11.558], [9.984, 9.557, 6.056], [5.724, 10.162, 12.944], [9.77, 0.587, 6.548], [8.779, 3.747, 20.784], [1.786, 8.998, 20.791], [7.03, 10.412, 21.269], [3.53, 1.352, 22.798], [8.98, 2.17, 17.06], [1.602, 9.135, 18.509], [8.893, 3.647, 18.581], [5.281, 2.499, 22.372], [7.333, 4.844, 14.474], [5.241, 4.904, 17.178], [3.535, 9.044, 22.749], [5.328, 9.089, 18.674], [1.169, 0.013, 17.096], [1.783, 6.276, 20.981], [7.032, 6.603, 22.794], [0.076, 4.867, 19.037], [7.031, 5.162, 21.268], [1.782, 3.749, 20.787], [9.261, 2.932, 13.431], [5.284, 3.745, 20.785], [3.531, 10.411, 21.273], [5.509, 2.452, 16.608], [8.781, 8.996, 20.788], [9.143, 4.869, 13.226], [0.033, 6.603, 22.796], [5.28, 1.025, 20.984], [7.032, 1.354, 22.794], [10.409, 10.25, 19.205], [1.989, 3.485, 18.681], [8.834, 10.231, 17.195], [8.78, 2.5, 22.369], [3.533, 3.794, 22.743], [5.361, 10.381, 17.291], [1.784, 7.748, 22.374], [1.782, 1.026, 20.983], [0.031, 1.354, 22.796], [3.533, 6.601, 22.794], [3.432, 9.732, 19.108], [7.718, 4.77, 11.759], [3.419, 5.055, 19.049], [0.032, 10.413, 21.272], [3.532, 5.162, 21.268], [8.756, 8.935, 18.748], [6.93, 7.14, 15.762], [6.807, 6.139, 17.559], [1.785, 4.029, 15.07], [7.03, 4.883, 19.156], [0.238, 0.917, 12.686], [2.718, 2.672, 16.611], [5.282, 7.748, 22.37], [1.782, 2.499, 22.372], [0.031, 9.044, 22.747], [5.306, 3.438, 18.663], [2.023, 7.452, 17.5], [7.043, 2.428, 18.644], [8.782, 1.023, 20.981], [3.516, 6.143, 17.2], [5.28, 8.997, 20.785], [7.062, 0.904, 17.157], [7.074, 10.245, 19.149], [5.282, 6.274, 20.979], [10.264, 7.692, 18.447], [7.029, 9.045, 22.744], [0.851, 2.301, 14.946], [7.032, 3.796, 22.746], [7.183, 7.721, 18.674], [0.029, 3.796, 22.743], [0.031, 5.164, 21.269], [8.782, 7.748, 22.373], [8.782, 6.275, 20.982], [10.058, 7.758, 15.75], [0.074, 6.255, 17.024], [0.133, 5.19, 14.885], [5.417, 6.679, 13.467], [3.772, 3.587, 14.529], [6.943, 6.426, 14.259], [9.879, 7.988, 14.063], [3.631, 2.441, 19.004], [4.931, 7.388, 17.714], [6.755, 0.26, 15.24], [4.098, 2.337, 15.641], [1.722, 4.884, 16.958], [10.248, 0.933, 17.588], [0.28, 2.338, 18.639], [5.715, 2.062, 11.849]]}, "structure_after_r2SCAN": {"cell_angstrom": [10.5, 10.5, 28.0], "elements": "O O O O O O Si O Si Si Si O O O O O Si Si Si O O O O O O Si Si Si O O O Si O O O O Si O O O O Si O O O O Si Si O O Si Si O O Si O O O O O Si Si Si Si O O O Si O O O Si O O Hf O O Hf Hf Hf O O O Hf O O O O Hf O O O Hf O O Hf O O O O Hf O Hf O O Hf O O O O O O Hf Hf Hf O Hf Hf O O O Hf Hf O Hf O O O Hf O Hf O O O O O O O O Hf Hf O O Hf O O O V Ge O O O V O Ge O O", "tags": "0100011001001011101011011001110111101000011011110111000011000001101010102222111211211221221221212221112212222111221111111222111212112121212222111111111111111", "positions_angstrom": [[2.609, 7.785, 8.239], [9.265, 4.162, 9.592], [5.663, 5.964, 8.456], [4.306, 8.141, 6.291], [8.296, 1.01, 6.128], [8.247, 7.134, 13.439], [9.401, 0.139, 12.242], [8.242, 5.737, 7.451], [5.286, 4.387, 8.39], [0.055, 2.474, 13.429], [10.488, 8.053, 6.405], [6.395, 3.799, 7.381], [3.344, 3.303, 11.46], [2.153, 3.563, 5.671], [5.349, 3.836, 9.871], [1.35, 9.916, 9.231], [2.052, 4.253, 11.597], [8.825, 5.439, 5.965], [1.308, 8.289, 9.047], [3.838, 4.085, 7.728], [4.325, 1.447, 9.7], [2.336, 5.746, 12.155], [0.274, 1.742, 5.961], [7.973, 0.869, 12.228], [4.335, 9.309, 14.833], [6.728, 1.001, 6.458], [0.624, 3.317, 6.205], [3.864, 7.972, 14.032], [7.926, 6.607, 9.706], [9.252, 9.508, 13.365], [6.477, 1.127, 8.086], [5.475, 0.421, 9.148], [1.166, 3.562, 12.809], [6.312, 10.461, 10.45], [3.894, 1.358, 14.659], [6.797, 8.0, 7.475], [0.243, 3.548, 9.325], [1.538, 8.068, 5.887], [9.853, 0.628, 8.155], [2.889, 5.972, 6.216], [6.051, 10.086, 6.034], [1.798, 7.288, 12.051], [0.473, 2.017, 9.893], [4.785, 4.361, 5.311], [3.132, 7.012, 15.129], [1.336, 4.386, 10.174], [4.638, 2.69, 10.73], [0.14, 0.464, 9.53], [9.567, 6.902, 5.667], [9.78, 10.253, 10.715], [5.106, 10.721, 14.49], [8.588, 5.346, 10.533], [9.976, 4.324, 5.635], [4.895, 9.647, 8.355], [7.15, 6.618, 8.268], [6.222, 2.207, 5.474], [0.655, 7.562, 13.14], [1.36, 7.66, 10.542], [7.487, 4.775, 5.202], [0.604, 3.731, 7.759], [3.409, 4.463, 6.194], [5.507, 8.925, 7.037], [6.265, 3.812, 5.76], [6.422, 0.721, 11.88], [3.012, 8.202, 12.671], [0.049, 7.833, 8.057], [8.365, 5.856, 17.287], [2.859, 7.511, 6.655], [9.735, 5.714, 11.64], [9.984, 9.557, 6.056], [5.566, 10.392, 12.964], [9.77, 0.587, 6.548], [8.383, 4.4, 20.758], [1.39, 9.652, 20.764], [6.633, 11.065, 21.243], [3.133, 2.006, 22.772], [8.583, 2.772, 17.011], [1.234, 9.762, 18.509], [8.48, 4.227, 18.546], [4.885, 3.152, 22.346], [6.909, 5.185, 14.463], [4.884, 5.501, 17.135], [3.138, 9.697, 22.723], [4.938, 9.688, 18.634], [0.787, 0.575, 17.064], [1.386, 6.93, 20.955], [6.636, 7.256, 22.767], [-0.289, 5.513, 19.054], [6.634, 5.815, 21.241], [1.385, 4.402, 20.76], [9.083, 3.026, 13.237], [4.888, 4.398, 20.759], [3.134, 11.064, 21.246], [5.108, 3.021, 16.61], [8.384, 9.649, 20.761], [8.662, 4.918, 13.18], [-0.364, 7.256, 22.769], [4.883, 1.678, 20.957], [6.635, 2.007, 22.767], [10.022, 10.931, 19.174], [1.652, 4.061, 18.649], [8.472, 10.83, 17.135], [8.384, 3.153, 22.342], [3.136, 4.447, 22.717], [4.991, 10.94, 17.227], [1.387, 8.401, 22.347], [1.385, 1.679, 20.956], [-0.366, 2.007, 22.77], [3.137, 7.254, 22.768], [3.06, 10.371, 19.082], [7.472, 4.78, 11.565], [3.053, 5.634, 19.007], [-0.365, 11.066, 21.245], [3.135, 5.815, 21.241], [8.355, 9.614, 18.729], [6.749, 7.623, 15.715], [6.426, 6.758, 17.539], [1.337, 4.4, 15.033], [6.612, 5.521, 19.145], [0.164, 1.038, 12.75], [2.347, 3.119, 16.635], [4.886, 8.402, 22.343], [1.385, 3.152, 22.345], [-0.366, 9.698, 22.72], [4.923, 4.076, 18.642], [1.678, 7.999, 17.627], [6.672, 3.068, 18.607], [8.385, 1.676, 20.955], [3.154, 6.716, 17.121], [4.883, 9.65, 20.758], [6.675, 1.509, 17.097], [6.684, 10.894, 19.11], [4.886, 6.927, 20.952], [9.912, 8.38, 18.543], [6.632, 9.698, 22.717], [0.498, 2.615, 14.98], [6.635, 4.449, 22.719], [6.825, 8.369, 18.609], [-0.368, 4.449, 22.716], [-0.365, 5.817, 21.242], [8.386, 8.402, 22.346], [8.386, 6.928, 20.955], [9.881, 7.903, 15.702], [-0.234, 6.831, 17.338], [-0.288, 5.34, 14.549], [5.221, 7.202, 13.469], [3.384, 4.08, 14.572], [6.708, 6.817, 14.249], [9.746, 7.987, 13.992], [3.274, 3.034, 19.013], [4.564, 7.973, 17.682], [6.412, 0.831, 15.212], [3.719, 2.803, 15.628], [1.341, 5.436, 16.888], [9.878, 1.547, 17.506], [-0.099, 2.987, 18.546], [5.707, 2.174, 11.818]]}, "run_times": ["melt and quench of 2 cells with the learned potential PET-MAD, 64 runs (157 atoms): 1,964 to 4,456 s each on 4 vCPUs (AMD EPYC, Intel Xeon).", "r²SCAN relaxation, 128 runs (157 atoms): 90 to 927 s each on 16 vCPUs (AMD EPYC, Intel Xeon).", "HSE06 single point, 4 runs (157 atoms): 409 to 701 s each on 16 vCPUs (AMD EPYC)."]}